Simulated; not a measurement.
{"material": "amorphous InGaZnO₄", "defect": "C in place of Ga", "method": "These results are calculated by density functional theory, in the hybrid HSE06 unless a key names another functional. The film is modelled by 6 periodic cells, with no surface, which were chosen from 8 for a low energy and a wide gap. First the learned potential PET-MAD-S 1.6 quenched them from the melt at about 60 K/ps, with springs to keep hot anions from pairing. r²SCAN then aged each by keeping whichever of over 100 local disturbances lowered it, and r²SCAN+rVV10 relaxed it to zero stress. Plain r²SCAN then relaxed its atoms once more. Each site is a random Ga atom of a cell. The film only relaxes about the defect, and isn't melted or annealed with it, so an impurity that was there during growth may be bonded otherwise. Our plane-wave PAW DFT code relaxed each charge at fixed volume and spin, first in r²SCAN (500 eV) from distorted starts and from the neighbouring charges' structures, and then in HSE06 (450 eV) from the best of those, at the k-point (¼, ¼, ¼), with Γ too for the band edges. Spin–orbit coupling and zero-point motion are left out. Charged cells have Kumagai and Oba's correction, and vertical levels that of Gake et al., both in our own code, with the film's dielectric constants from perturbation theory in r²SCAN, at Γ in one to three of its cells.", "known_error": "In our tests, mostly on vacancies, H and main-group guests in oxides and nitrides, a site's thermodynamic level in HSE06 moved by 0.05 eV in VASP at the same structures (root mean square), by 0.2 in a cell four times as large, and by 0.2 with 60% more starts, which moved a mean of six sites by 0.1. Most hardly moved, and a few by 1 eV or more. Those starts moved HSE06's vertical levels by 0.4 eV, and formation energies in both HSE06 and r²SCAN by 0.2, apart from two sites in Si₃N₄. Where we compared them, HSE06's gaps of such cells lay from about 1.5 eV under measured ones (SiO₂ and AlN) to about 1 over (Nb₂O₅), so whether a level near an edge is in a real film's gap isn't settled.", "check_against_measurements": "In HSE06, eleven vertical levels in amorphous oxides were 0.9 eV from measured absorption, photoemission and detrapping energies (root mean square), which misses our bar of 0.6, though an absorption also has the attraction that these leave out. The error in a change was 1.2 eV, against 2.1 for predicting none. HSE06's thermodynamic levels in two silicate glasses failed against redox potentials in melts: under 80% of pairs were in order, and changes were worse than predicting none. A melt compensates each charge and these cells don't, and the errors follow the defect's charge, by about 1 eV for each unit.", "definitions": "A level is the Fermi level at which two relaxed charges are equal in energy, whatever barrier lies between them. A vertical level keeps the atoms of its first charge, and has no attraction between electron and hole. Each method's edges are its own highest filled and lowest empty levels of the same cell with nothing added. They can be tail states, and they and the film's own traps can lie on the miscoordinated atoms that a fast quench leaves. U is the level at which a charge gains an electron less that at which it loses one. It is given only at sites where every carrier is on or beside the defect, and the spin on the C changes in both steps with no bond between anions made or broken, so its mean needn't be the difference of the mean levels. A carrier counts as spread if under about half of it lies in a sphere of 15 atoms' volume. So small a cell can't hold a shallow, hydrogen-like state. A state with no unpaired electron is spin-restricted. Each method has its own state of each charge, which is the lowest that it found, except that one with a spread carrier has to be 0.7 eV lower to count, and one with a carrier trapped elsewhere 0.5 eV. Charges that weren't tried can be lower, as the film itself can trap further carriers. A bond is any contact within 0.45 Å of the covalent radii's sum that no third atom bridges at over 80°. Formation energies have the Fermi level at the method's own valence edge, and exchange atoms with graphite and α-Ga. They leave out what the glass itself gained, where undoing the defect shows a gain. If the C held all the change, its formal valence would be the charge plus 3. An atom's spin or share is that in its Voronoi cell.", "charges_tried": ["+1", "0", "−1"], "site": "2 of 6", "place_angstrom": [6.74, 2.55, 2.58], "bonds_of_the_Ga_that_was_there_in_r2scan": "O at 1.83, O at 1.84, O at 1.88, O at 1.89 Å", "the_host_cells_atoms_by_number_of_bonds_in_r2scan": {"Ga": {"4": 6, "5": 8, "6": 1}, "In": {"5": 10, "6": 5}, "O": {"3": 24, "4": 36}, "Zn": {"4": 9, "5": 6}}, "structure_before_relaxing_made_from_the_r2scan_host": {"lattice_angstrom": [[10.762, 0.066, 0.097], [0.063, 10.805, 0.177], [0.095, 0.18, 10.939]], "positions_angstrom": {"Ga1": [2.59, 1.94, 9.95], "Ga2": [9.46, 5.18, 1.3], "Ga3": [8.39, 5.13, 3.94], "Ga4": [1.26, 4.55, 8.1], "Ga5": [6.29, 9.72, 11.12], "Ga6": [4.01, 0.73, 1.12], "Ga7": [10.68, 6.8, 5.81], "Ga8": [8.2, 8.57, 4.91], "Ga9": [0.87, 7.82, 10.65], "Ga10": [3.27, 10.95, 4.59], "Ga11": [10.82, 9.31, 8.26], "Ga12": [5.03, 8.96, 6.16], "Ga13": [10.84, 10.17, 5.41], "Ga14": [7.65, 3.0, 7.92], "In15": [9.28, 6.02, 9.02], "In16": [0.11, 2.49, 3.29], "In17": [4.53, 4.32, 8.61], "In18": [1.58, 4.73, 0.12], "In19": [3.79, 6.86, 1.08], "In20": [5.02, 1.25, 7.4], "In21": [2.47, 7.81, 7.76], "In22": [6.45, 4.66, 0.59], "In23": [7.12, 6.26, 6.6], "In24": [5.58, 7.35, 9.18], "In25": [9.94, 1.98, 0.24], "In26": [10.5, 1.49, 8.12], "In27": [7.66, 9.73, 8.04], "In28": [9.11, 10.71, 2.88], "In29": [1.54, -0.77, 1.87], "O30": [0.79, 1.58, 9.8], "O31": [6.65, 2.2, 6.33], "O32": [8.01, 4.81, 7.81], "O33": [10.56, 5.55, 7.14], "O34": [3.7, 5.92, 4.23], "O35": [1.93, 3.27, 3.97], "O36": [2.5, 5.78, 7.56], "O37": [8.74, 2.41, 9.47], "O38": [5.19, 3.3, 3.35], "O39": [0.21, 6.23, 1.0], "O40": [3.24, 0.99, 2.78], "O41": [0.17, 4.73, 9.59], "O42": [0.91, 6.65, 4.17], "O43": [9.47, 10.35, 9.03], "O44": [1.7, 10.01, 4.28], "O45": [2.45, 6.85, 10.43], "O46": [6.78, 5.02, 4.88], "O47": [5.78, 6.3, 1.88], "O48": [5.98, 2.78, 8.81], "O49": [10.55, 3.63, 1.44], "O50": [3.52, 1.16, 5.84], "O51": [9.92, 0.97, 4.46], "O52": [4.34, 8.73, 8.19], "O53": [4.11, 3.74, 6.53], "O54": [4.89, 8.53, 10.82], "O55": [5.25, 6.01, 7.52], "O56": [10.02, 9.07, 4.0], "O57": [6.51, 7.97, 5.59], "O58": [0.98, 3.03, 7.03], "O59": [4.65, 9.75, 4.46], "O60": [8.87, 6.41, 2.65], "O61": [7.66, 8.47, 0.38], "O62": [3.41, 2.37, 0.53], "O63": [7.3, 1.08, 3.52], "O64": [8.87, 6.82, 5.34], "O65": [8.54, 0.46, 0.73], "O66": [9.07, 2.29, 6.86], "O67": [7.85, 4.05, 2.41], "O68": [2.81, 10.54, 0.41], "O69": [7.53, 7.61, 8.38], "O70": [5.66, 10.69, 1.51], "O71": [9.84, 4.11, 4.41], "O72": [6.04, 10.35, 6.89], "O73": [6.3, 2.59, 0.79], "O74": [10.92, 0.94, 1.97], "O75": [0.5, 8.24, 6.59], "O76": [1.64, 9.1, 9.21], "O77": [10.29, 7.79, 9.43], "O78": [2.63, 3.78, 9.35], "O79": [3.59, 0.92, 8.82], "O80": [8.37, 5.52, 10.86], "O81": [0.57, 10.71, 7.01], "O82": [2.87, 4.91, 1.76], "O83": [3.44, 7.96, 5.93], "O84": [5.09, 5.59, 10.27], "O85": [6.61, 10.75, 9.64], "O86": [8.71, 9.92, 6.14], "O87": [10.83, 8.96, 1.07], "O88": [7.55, 9.1, 3.23], "O89": [2.63, 8.15, 2.28], "Zn90": [9.31, 9.74, 10.92], "Zn91": [3.38, 3.04, 2.48], "Zn92": [2.5, 2.79, 5.85], "Zn93": [7.36, 7.53, 2.01], "Zn94": [2.01, 5.19, 3.55], "Zn95": [7.1, 1.61, 10.35], "Zn96": [2.75, 7.88, 4.16], "Zn97": [6.07, 10.35, 3.41], "Zn98": [5.56, 3.35, 5.28], "Zn99": [5.35, 5.39, 3.52], "Zn100": [10.04, 3.86, 6.28], "Zn101": [10.63, 7.55, 2.73], "Zn102": [8.13, 1.13, 5.47], "Zn103": [3.49, 9.87, 9.66], "Zn104": [3.84, 5.79, 6.11], "C105": [6.74, 2.55, 2.58]}}, "gap_in_hse06_ev": 2.61, "gap_in_r2scan_ev": 1.39, "levels": [{"charges": "+1/0", "above_valence_edge_in_hse06_ev": null, "below_conduction_edge_in_hse06_ev": null, "notes_on_hse06": ["Here there is no value, as a carrier is spread over the cell at charge 0."]}, {"charges": "0/−1", "above_valence_edge_in_hse06_ev": null, "below_conduction_edge_in_hse06_ev": null, "notes_on_hse06": ["Here there is no value, as a carrier is spread over the cell at charge 0."]}, {"charges": "+1/−1", "above_valence_edge_in_hse06_ev": 3.4, "below_conduction_edge_in_hse06_ev": -0.79, "above_valence_edge_in_r2scan_ev": 2.39, "notes_on_hse06": ["Here it lies above the conduction edge, so charge −1 is at best metastable."]}], "states_in_hse06": [{"charge": "+1", "unpaired_electrons": 0, "lowest_of_the_charges_tried_at_fermi_levels": "throughout the gap", "formation_energy_in_r2scan_ev": 1.18, "correction_included_in_hse06_ev": -0.03, "bonds_of_the_added_C": "O at 1.27, O at 1.29, O at 1.29 Å", "unpaired_electrons_tried_in_either_method": [0], "starts": {"HSE06": 1, "r²SCAN": 8}, "largest_force_ev_per_angstrom": 0.037, "relaxed_positions_of_atoms_that_moved_over_0.15_angstrom": {"Ga13": [10.72, 10.25, 5.35], "In17": [4.6, 4.21, 8.8], "In20": [4.97, 1.34, 7.25], "In22": [6.47, 4.76, 0.93], "O34": [4.08, 5.21, 4.44], "O38": [5.4, 3.0, 3.1], "O47": [5.75, 6.53, 2.1], "O48": [6.08, 2.72, 8.93], "O50": [3.37, 1.08, 5.85], "O51": [9.68, 1.02, 4.36], "O52": [4.34, 8.63, 8.06], "O53": [4.16, 3.48, 6.74], "O55": [5.34, 5.84, 7.62], "O57": [6.37, 7.81, 5.36], "O60": [8.88, 6.53, 2.77], "O63": [6.91, 1.37, 3.06], "O64": [8.89, 6.96, 5.49], "O67": [8.01, 4.2, 2.26], "O70": [5.59, 10.57, 1.43], "O73": [6.35, 2.5, 1.18], "O83": [3.51, 7.73, 5.78], "O84": [5.19, 5.53, 10.44], "O88": [7.54, 9.28, 3.27], "Zn94": [2.24, 5.19, 3.69], "Zn96": [2.47, 8.11, 4.24], "Zn97": [5.93, 10.31, 3.32], "Zn98": [5.53, 3.56, 5.15], "Zn99": [5.52, 6.42, 4.04], "Zn104": [3.87, 5.61, 6.27], "C105": [6.25, 2.28, 2.45]}}, {"charge": "0", "unpaired_electrons": 1, "carriers": "some spread over the cell", "bonds_of_the_added_C": "O at 1.28, O at 1.29, O at 1.29 Å", "atoms_with_most_spin": [{"atom": "In22", "spin": 0.03, "from_the_added_atom_angstrom": 2.9, "bonds": "O at 2.08, O at 2.12, O at 2.12, O at 2.23, O at 2.29 Å"}], "unpaired_electrons_tried_in_either_method": [1], "starts": {"HSE06": 2, "r²SCAN": 21}, "largest_force_ev_per_angstrom": 0.014, "relaxed_positions_of_atoms_that_moved_over_0.15_angstrom": {"Ga13": [10.72, 10.26, 5.35], "In17": [4.6, 4.21, 8.8], "In20": [4.97, 1.34, 7.25], "In22": [6.47, 4.77, 0.94], "O31": [6.61, 2.29, 6.22], "O34": [4.09, 5.19, 4.45], "O38": [5.41, 3.01, 3.11], "O47": [5.75, 6.53, 2.1], "O48": [6.08, 2.72, 8.93], "O50": [3.36, 1.08, 5.86], "O51": [9.68, 1.02, 4.36], "O52": [4.35, 8.63, 8.05], "O53": [4.16, 3.48, 6.75], "O55": [5.34, 5.84, 7.61], "O57": [6.37, 7.82, 5.36], "O60": [8.89, 6.54, 2.77], "O63": [6.9, 1.36, 3.07], "O64": [8.89, 6.96, 5.49], "O67": [8.02, 4.2, 2.26], "O70": [5.58, 10.56, 1.43], "O73": [6.35, 2.49, 1.19], "O83": [3.51, 7.72, 5.78], "O84": [5.18, 5.53, 10.44], "O88": [7.54, 9.28, 3.27], "Zn94": [2.25, 5.19, 3.7], "Zn96": [2.46, 8.12, 4.24], "Zn97": [5.93, 10.3, 3.32], "Zn98": [5.52, 3.57, 5.15], "Zn99": [5.52, 6.42, 4.04], "Zn104": [3.87, 5.6, 6.27], "C105": [6.26, 2.28, 2.46]}}, {"charge": "−1", "unpaired_electrons": 0, "carriers": "on or beside the defect", "formation_energy_in_r2scan_ev": 5.97, "correction_included_in_hse06_ev": 0.26, "bonds_of_the_added_C": "O at 1.26, O at 1.27, Ga at 2.01 Å", "other_minima": [{"uncorrected_energy_over_this_in_hse06_ev": -0.35, "unpaired_electrons": 0, "carriers": "some spread over the cell"}], "unpaired_electrons_tried_in_either_method": [0, 2], "starts": {"HSE06": 2, "r²SCAN": 36}, "largest_force_ev_per_angstrom": 0.042, "relaxed_positions_of_atoms_that_moved_over_0.15_angstrom": {"Ga3": [8.34, 5.02, 3.83], "Ga6": [4.22, 0.7, 1.25], "Ga8": [8.34, 8.61, 4.87], "Ga13": [10.79, 10.32, 5.37], "In15": [9.37, 5.91, 9.08], "In17": [4.62, 4.24, 8.72], "In18": [1.61, 4.64, 0.25], "In20": [4.95, 1.39, 7.26], "In22": [6.43, 4.85, 0.93], "In28": [9.02, 10.83, 2.88], "In29": [1.52, -0.66, 1.76], "O30": [0.75, 1.42, 9.73], "O31": [6.53, 2.41, 6.16], "O34": [4.17, 5.19, 4.45], "O38": [4.99, 3.33, 1.96], "O46": [6.86, 5.15, 4.87], "O47": [5.72, 6.6, 2.08], "O50": [3.35, 1.09, 5.89], "O52": [4.36, 8.67, 8.05], "O53": [4.07, 3.55, 6.72], "O55": [5.34, 5.88, 7.56], "O57": [6.36, 7.83, 5.41], "O62": [2.29, 2.67, 0.7], "O64": [8.94, 6.98, 5.52], "O67": [7.9, 4.21, 2.24], "O68": [2.92, 10.78, 0.42], "O70": [5.58, 10.27, 1.64], "O73": [6.32, 2.59, 0.45], "O82": [2.84, 5.17, 1.91], "O83": [3.49, 7.74, 5.79], "Zn91": [3.04, 3.06, 2.43], "Zn94": [2.29, 5.27, 3.75], "Zn95": [7.34, 1.45, 10.21], "Zn96": [2.45, 8.18, 4.24], "Zn98": [5.47, 3.76, 5.29], "Zn99": [5.56, 6.52, 4.03], "Zn102": [7.99, 1.26, 5.34], "Zn104": [3.83, 5.71, 6.25], "C105": [5.32, 2.39, 1.18]}}]}